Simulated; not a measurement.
{"formula": "SrMgPt2Ga", "space_group": "I-4m2", "property": "Bader charges", "method": {"name": "r²SCAN, with Bader's analysis of the density", "program": "our DFT code", "known_error": "In our tests on over 100 crystals, our DFT code's and VASP's mean charges of an element differed by 0.01 e in the median, and by about 0.3 e at most, in perchlorates, where our DFT code's match a calculation with all the electrons."}, "notes": ["A Bader charge is not an oxidation state: in a salt it's usually smaller, and in an alloy it also counts how the atoms share the space.", "Our own script averages the atoms' charges, and gives any maximum of the density on a bond between two like atoms of a non-metal or metalloid to those atoms.", "Electrons between the atoms, as in an electride, count as an atom's unless the density has a maximum there.", "The values leave out spin–orbit coupling."], "structure": {"cell": {"a": 4.22, "c": 11.545}, "sites": [["Sr", "2a", 0, 0, 0], ["Mg", "2c", 0, 0.5, 0.25], ["Pt", "4e", 0, 0, 0.3833], ["Ga", "2d", 0, 0.5, 0.75]], "relaxed_in": "r²SCAN", "starting_structure": "a calculated one from the Alexandria database"}, "values": {"mean_charges_e": {"Sr": 1.42, "Mg": 1.57, "Pt": -1.65, "Ga": 0.32}, "mean_basin_volumes_Å3": {"Sr": 18.2, "Mg": 6.0, "Pt": 30.7, "Ga": 17.1}}, "ground_state": {"method": "r²SCAN", "program": "our DFT code", "energy_above_hull_meV_per_atom": 20, "magnetic_order": "none"}, "run_times": {"this_property": ["Our DFT code, r²SCAN single point with Bader charges (5 atoms, 864 k-points): 18 s on 4 vCPUs (AMD EPYC)."]}}